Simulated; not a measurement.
{"formula": "Rb2TlInBr4", "space_group": "P2/m", "property": "refractive index and optical absorption", "method": {"name": "r²SCAN+rVV10 by independent particles, moved to HSE06's gap, without excitons, local fields, phonons or spin–orbit coupling", "program": "dft", "known_error": "In our tests on 54 crystals with direct gaps over 1.2 eV, it missed the refractive index measured below the gap by 3% on average, while Abbe numbers were about a quarter too high, and absorption near the edge was often only half the measured."}, "notes": ["If p, d or f levels of Tl form a band edge, spin–orbit coupling mixes them, which can brighten a weak or forbidden transition, though not one that parity forbids, and can shrink the spread between polarisations.", "The onsets share the error of HSE06's gap. In our tests on 150 semiconductors to which it gave 1 to 4 eV, HSE06 missed the measured gap by 0.3 eV on average, and was up to about 1 eV too narrow in ionic ones.", "In our tests on five halides of Tl or Pb, HSE06's gap with the coupling was 0.4 to 1.0 eV narrower than the measured one.", "Coordinates of k are in the reciprocal axes of the conventional cell.", "The remaining notes are on the crystal's structure and ground state.", "Without spin–orbit coupling, the gap in r²SCAN+rVV10 of a halide of Tl or Pb is typically about 10% too narrow.", "With spin–orbit coupling a gap in r²SCAN+rVV10 is usually too narrow, so it needn't be nearer the real one than the gap without."], "caution": "Some of these results are doubtful; see the notes after them.", "values": {"refractive_index_at_long_wavelengths": 1.89, "electronic_permittivity": 3.59, "refractive_index_at_589_nm": 1.96, "birefringence_at_long_wavelengths": 0.008, "birefringence_at_589_nm": 0.007, "abbe_number": 18, "onset_of_direct_absorption_at_1_per_μm_eV": 3.71, "onset_above_band_gap_eV": 0.27, "onset_of_direct_absorption_at_10_per_μm_eV": 4.23, "direct_absorption_at_589_nm_per_μm": 0, "efficiency_of_an_ideal_solar_cell_0.5_μm_thick_by_direct_absorption_percent": 0.7}, "structure": {"cell": {"a": 8.218, "b": 4.759, "c": 8.238, "beta": 109.54}, "sites": [["Rb", "1a", 0, 0, 0], ["Rb", "1f", 0, 0.5, 0.5], ["Tl", "1e", 0.5, 0.5, 0], ["In", "1g", 0.5, 0, 0.5], ["Br", "2m", 0.2574, 0, 0.7518], ["Br", "2n", 0.2579, 0.5, 0.2533]], "relaxed_in": "r²SCAN+rVV10", "starting_structure": "a calculated one from the Alexandria database"}, "ground_state": {"method": "r²SCAN+rVV10", "program": "dft", "energy_above_hull_meV_per_atom": 42, "magnetic_order": "none"}, "notes_on_the_results": {"notes": ["Every transition is moved up by 0.52 eV, which makes the least direct gap 3.50 eV, as in HSE06. The band gap in HSE06 is 3.43 eV, and without phonons nothing is absorbed between the two.", "The transition across r²SCAN+rVV10's least direct gap, at the zone-boundary point k = (0.5, 0, 0), is weak: its Kane energy 2|p|²/m is 0.79 eV, as a mean over polarisations. The first transition at that point whose mean Kane energy is 1 eV or more lies 1.45 eV higher.", "Some polarisation reaches 1 per μm at 3.53 eV, and at 4.09 eV all of them do, a spread of 0.55 eV. The first polarisation lies perpendicular to the bc plane and the last along b, 90° apart.", "Up to 11 eV, the mean ε₂, smoothed by 0.1 eV, has peaks of 7.3 at 5.8 eV, 5.9 at 7.3 eV and 2.0 at 10.3 eV.", "Spin–orbit coupling, which is left out, narrows the least direct gap by 0.11 eV, and may move the onsets by as much."]}, "run_times": {"this_property": ["HSE06 single point with band energies (8 atoms, 45 k-points, bands at 8 k-points): 28 s on 16 vCPUs (Intel Xeon).", "r²SCAN+rVV10 single point with independent-particle optics (8 atoms, 54 k-points, 88 bands, k·p interpolation between the k-points): 81 s on 4 vCPUs (Intel Xeon).", "r²SCAN+rVV10 single point with independent-particle optics (8 atoms, 54 k-points, 1 k-point for the optics, 21 empty bands): 44 s on 4 vCPUs (Intel Xeon).", "Together these used 16 vCPU-minutes."]}}